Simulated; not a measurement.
{"title": "Si in place of Ga, by its depth in GaP(001)-2×4 with mixed dimers", "sort": "surface segregation", "process": "epitaxy on GaP from the vapour, or its doping, pretreatment or contamination", "equation": "Si (deep) + Ga (shallow) → Si (shallow) + Ga (deep)", "surface": "GaP(001)-2×4 with mixed dimers: one Ga–P dimer on a whole layer of paired Ga atoms. It is clean.", "series": [{"series": "surface segregation, as the crystal changes (dopant: Si; its sublattice: cation sites; face: (001)-2×4 with mixed dimers; cover: none)", "what_changes": "the crystal", "here": "GaP"}, {"series": "surface segregation, as the dopant changes (its sublattice: cation sites; crystal: GaP; face: (001)-2×4 with mixed dimers; cover: none)", "what_changes": "the dopant", "here": "Si"}, {"series": "surface segregation, as the face changes (dopant: Si; its sublattice: cation sites; crystal: GaP; cover: none)", "what_changes": "the face", "here": "(001)-2×4 with mixed dimers"}], "method": {"slab": "The slab has 11 atomic layers, and was built at the bulk's r²SCAN+rVV10 lattice constants. Its lowest two layers are held, as is the underside's ending of H on three dangling bonds in four. The top's reconstruction and cover were chosen, and weren't tested against others. The dopant was relaxed from the lattice's sites, and from those with four neighbours in the lattice also with one bond stretched. No other form, such as an interstitial, was searched for. For this record DFT relaxed all but the 56 held atoms of the slab's 188 (Ga₈₁SiP₈₂H₂₄), in a periodic cell of 15.38 by 15.38 Å at 90° (2.36 nm²) that is 27.5 Å high.", "dft": "Plane-wave PAW DFT in our DFT code, with a cutoff of 510 eV (around which the plane waves fade out), the single k-point (0.25, 0.25), Gaussian smearing of 0.02 eV and a dipole correction. Structures were converged on r²SCAN+rVV10's own forces, to 0.03 eV/Å unless a doubt says otherwise, by our optimiser, in which a learned potential only chooses the next point. Each energy is then a single point with a search for lower electronic states, magnetic ones included. The values in HSE06-D3(BJ), rev-vdW-DF2, RPBE and ωB97M-V are such single points on r²SCAN+rVV10's structures, and not those methods' own minima or saddles. RPBE has no dispersion term, so can put a state that dispersion binds, as it does a large adsorbed molecule, far too high.", "search": "Each slab was relaxed by DFT from the built lattice, with no search for rebuilt forms, so a lower form may exist.", "warnings": "The optimiser's points go through the program's interface for dynamics, which can warn of a trajectory's energy whenever the search jumps to an unrelated structure. A real change of electronic state at a given structure shows against its single point, and is then listed as a doubt."}, "known_errors": ["This sort of step missed our check against measurements. Against 6 measured segregation enthalpies on Si(001) and Ge(001), r²SCAN+rVV10 was off by 0.29 eV on average (53% of their mean size), and too low in 4. On the same structures the error was 0.30 eV (53%) in HSE06-D3(BJ), 0.26 eV (47%) in rev-vdW-DF2, 0.28 eV (51%) in RPBE. Of 9 differences over 0.3 eV between those cases, r²SCAN+rVV10 had the right sign in 8, and was off by 0.39 eV (72%) on average. The references are all one laboratory's, from growth that may not have reached equilibrium, and no compound was checked.", "On our structures, mostly of non-metals, VASP's single points repeated 133 of r²SCAN+rVV10's barriers to 0.008 eV on average (1% of their mean size), and 159 reaction energies to 0.012 eV (1%). A finer k-mesh moved such values by under 0.01 eV on average (under 1%), and by 0.17 eV at most.", "Segregation energies can depend more on the k-mesh than that average, where the dopant gives a carrier. A dopant can also give its carrier to the surface's own states, and its energy then needn't have levelled off by the deep reference's layer.", "Energies are electronic ones, extrapolated to no smearing, with no zero-point, thermal or entropy terms and no spin–orbit coupling. They hold for this slab and coverage, and the slab's size wasn't varied for this case."], "doubts": ["Some of these results are doubtful; see the notes after them."], "values": [{"quantity": "segregation energy to the top atomic layer", "definition": "The neutral slab's energy with the Si atom there, less that with it in the sixth atomic layer, so it's negative where the shallower site is favoured. There is one Si atom to 236 Å² of the face, so neither state is the dilute bulk's. Where a layer has several such sites, the lowest counts.", "eV": {"r²SCAN+rVV10": -0.38, "HSE06-D3(BJ)": -0.44, "rev-vdW-DF2": -0.1, "RPBE": -0.14}, "agreement": "The slab's 3 methods with dispersion agree on the sign, and span 0.34 eV, or 89% of r²SCAN+rVV10's value. RPBE, without dispersion, has the same sign as r²SCAN+rVV10."}, {"quantity": "segregation energy to the second atomic layer (a fourfold site next to one cation)", "definition": "As for the value before, at this site.", "eV": {"r²SCAN+rVV10": -0.51, "HSE06-D3(BJ)": -0.53, "rev-vdW-DF2": -0.35, "RPBE": -0.36}, "agreement": "The slab's 3 methods with dispersion agree on the sign, and span 0.18 eV, or 35% of r²SCAN+rVV10's value. RPBE, without dispersion, has the same sign as r²SCAN+rVV10."}, {"quantity": "segregation energy to the second atomic layer (a fourfold site next to two cations)", "definition": "As for the value before, at this site.", "eV": {"r²SCAN+rVV10": -0.53, "HSE06-D3(BJ)": -0.56, "rev-vdW-DF2": -0.32, "RPBE": -0.37}, "agreement": "The slab's 3 methods with dispersion agree on the sign, and span 0.24 eV, or 45% of r²SCAN+rVV10's value. RPBE, without dispersion, has the same sign as r²SCAN+rVV10."}, {"quantity": "segregation energy to the second atomic layer (a threefold site next to one cation)", "definition": "As for the value before, at this site.", "eV": {"r²SCAN+rVV10": -0.32, "HSE06-D3(BJ)": -0.39, "rev-vdW-DF2": -0.11, "RPBE": -0.15}, "agreement": "The slab's 3 methods with dispersion agree on the sign, and span 0.28 eV, or 88% of r²SCAN+rVV10's value. RPBE, without dispersion, has the same sign as r²SCAN+rVV10."}, {"quantity": "segregation energy to the fourth atomic layer", "definition": "As for the value before, at this site.", "eV": {"r²SCAN+rVV10": -0.38, "HSE06-D3(BJ)": -0.41, "rev-vdW-DF2": -0.33, "RPBE": -0.34}, "agreement": "The slab's 3 methods with dispersion agree on the sign, and span 0.08 eV, or 21% of r²SCAN+rVV10's value. RPBE, without dispersion, has the same sign as r²SCAN+rVV10."}], "states": {"about": "All of these are r²SCAN+rVV10's, unless a key names another method. An atom's number is its place in the cell, and a bonded neighbour is any atom within about 1.3 times the sum of the covalent radii, which at a saddle can be a mere contact. Atoms' moments are Hirshfeld's. A slab's gap and edges are those of the whole thin slab at its k-points, surface states and underside included, so they aren't the material's own. Those points omit Γ, so they can overstate even the slab's gap, and serve only to compare states. The dipole is the whole cell's, and is positive where its positive end is on top.", "each": [{"state": "Si in the top atomic layer", "formula": "Ga₈₁SiP₈₂H₂₄", "forms_relaxed_by_dft": 1, "bonded_neighbours_Å": {"Si2": "P3 2.29, Ga11 2.47, Ga10 2.47"}, "bader_charges_e": {"Si2": 0.39}, "moments_muB": {"cell": 1.0, "Si2": 0.61}, "gap_eV": {"r²SCAN+rVV10": 0.99, "HSE06-D3(BJ)": 1.32}, "band_edges_from_the_vacuum_eV": {"r²SCAN+rVV10": {"highest_filled": -4.52, "lowest_empty": -3.53}, "HSE06-D3(BJ)": {"highest_filled": -4.6, "lowest_empty": -3.28}}, "dipole_e_Å": -0.37, "positions_Å": "Si2 7.75 6.67 20.35; P3 7.75 8.96 20.49; Ga10 5.77 5.87 19.11; Ga11 9.73 5.87 19.11"}, {"state": "Si in the second atomic layer (a fourfold site next to one cation)", "formula": "Ga₈₁SiP₈₂H₂₄", "forms_relaxed_by_dft": 2, "bonded_neighbours_Å": {"Si14": "P30 2.26, P34 2.29, P3 2.31, Ga13 2.70"}, "bader_charges_e": {"Si14": 1.34}, "moments_muB": {"cell": 1.0, "Ga13": 0.45, "Si14": 0.15}, "gap_eV": {"r²SCAN+rVV10": 0.79, "HSE06-D3(BJ)": 1.07}, "band_edges_from_the_vacuum_eV": {"r²SCAN+rVV10": {"highest_filled": -4.35, "lowest_empty": -3.56}, "HSE06-D3(BJ)": {"highest_filled": -4.38, "lowest_empty": -3.31}}, "dipole_e_Å": -0.3, "positions_Å": "P3 7.59 9.18 20.38; Ga13 3.14 9.58 19.33; Si14 5.81 9.51 18.95; P30 5.83 7.70 17.59; P34 5.89 11.49 17.80"}, {"state": "Si in the second atomic layer (a fourfold site next to two cations)", "formula": "Ga₈₁SiP₈₂H₂₄", "forms_relaxed_by_dft": 2, "bonded_neighbours_Å": {"Si10": "P30 2.29, P26 2.31, Ga2 2.51, Ga9 2.62"}, "bader_charges_e": {"Si10": 0.72}, "moments_muB": {"cell": 1.0, "Ga9": 0.5}, "gap_eV": {"r²SCAN+rVV10": 0.82, "HSE06-D3(BJ)": 1.1}, "band_edges_from_the_vacuum_eV": {"r²SCAN+rVV10": {"highest_filled": -4.34, "lowest_empty": -3.52}, "HSE06-D3(BJ)": {"highest_filled": -4.36, "lowest_empty": -3.25}}, "dipole_e_Å": -0.34, "positions_Å": "Ga2 7.72 6.74 20.00; Ga9 2.98 5.80 19.25; Si10 5.59 5.86 19.02; P26 5.88 3.93 17.78; P30 5.80 7.62 17.58"}, {"state": "Si in the second atomic layer (a threefold site next to one cation)", "formula": "Ga₈₁SiP₈₂H₂₄", "forms_relaxed_by_dft": 1, "bonded_neighbours_Å": {"Si9": "P29 2.30, P25 2.30, Ga10 2.58"}, "bader_charges_e": {"Si9": 0.8}, "moments_muB": {"cell": 1.0, "Si9": 0.6}, "gap_eV": {"r²SCAN+rVV10": 1.23, "HSE06-D3(BJ)": 1.56}, "band_edges_from_the_vacuum_eV": {"r²SCAN+rVV10": {"highest_filled": -4.87, "lowest_empty": -3.64}, "HSE06-D3(BJ)": {"highest_filled": -4.97, "lowest_empty": -3.42}}, "dipole_e_Å": -0.35, "positions_Å": "Si9 2.91 5.79 19.04; Ga10 5.49 5.84 19.13; P25 2.13 3.89 17.99; P29 2.12 7.65 17.94"}, {"state": "Si in the fourth atomic layer", "formula": "Ga₈₁SiP₈₂H₂₄", "forms_relaxed_by_dft": 12, "bonded_neighbours_Å": {"Si47": "P31 2.23, P30 2.25, P59 2.27, P63 2.27"}, "bader_charges_e": {"Si47": 2.12}, "moments_muB": {"cell": 1.0, "Ga16": 0.41, "Ga15": 0.14}, "gap_eV": {"r²SCAN+rVV10": 0.55, "HSE06-D3(BJ)": 0.79}, "band_edges_from_the_vacuum_eV": {"r²SCAN+rVV10": {"highest_filled": -4.09, "lowest_empty": -3.54}, "HSE06-D3(BJ)": {"highest_filled": -4.05, "lowest_empty": -3.26}}, "dipole_e_Å": -0.48, "positions_Å": "P30 5.90 7.66 17.54; P31 9.60 7.68 17.55; Si47 7.77 7.68 16.28; P59 7.75 5.80 15.00; P63 7.75 9.59 15.05"}, {"state": "Si in the sixth atomic layer", "formula": "Ga₈₁SiP₈₂H₂₄", "forms_relaxed_by_dft": 4, "bonded_neighbours_Å": {"Si74": "P59 2.26, P94 2.28, P90 2.28, P58 2.28"}, "bader_charges_e": {"Si74": 2.06}, "moments_muB": {"cell": 1.0, "Ga5": 0.4, "Ga6": 0.14}, "gap_eV": {"r²SCAN+rVV10": 0.48, "HSE06-D3(BJ)": 0.7}, "band_edges_from_the_vacuum_eV": {"r²SCAN+rVV10": {"highest_filled": -4.06, "lowest_empty": -3.59}, "HSE06-D3(BJ)": {"highest_filled": -4.02, "lowest_empty": -3.31}}, "dipole_e_Å": -0.7, "positions_Å": "P58 3.96 5.72 15.00; P59 7.68 5.74 14.94; Si74 5.81 5.75 13.67; P90 5.80 3.90 12.35; P94 5.83 7.64 12.39"}]}, "notes_on_the_results": {"doubts": ["In the deep reference the dopant's carrier lies mostly on atoms of the surface. So that is no neutral dopant in the bulk, and each value depends on the reference's depth, through the two charges' attraction."]}, "run_times": ["a run of our DFT code that needed more memory, 22 runs (188 atoms): 935 to 4,802 s each on 16 vCPUs (AMD EPYC, Intel Xeon).", "r²SCAN+rVV10 relaxation in our DFT code, with the learned potential PET-MAD choosing the steps, 22 runs (188 atoms): 631 to 3,685 s each on 32 vCPUs (AMD EPYC, Intel Xeon).", "r²SCAN+rVV10 single point in our DFT code, with a search for lower electronic states, 22 runs (188 atoms): 332 to 1,064 s each on 16 vCPUs (AMD EPYC, AMD EPYC 9755, Intel Xeon).", "rev-vdW-DF2 single point in our DFT code, with a search for lower electronic states, 6 runs (188 atoms): 247 to 370 s each on 16 vCPUs (AMD EPYC).", "RPBE single point in our DFT code, with a search for lower electronic states, 6 runs (188 atoms): 222 to 752 s each on 16 vCPUs (AMD EPYC, Intel Xeon).", "HSE06-D3(BJ) single point in our DFT code, with a search for lower electronic states, 6 runs (188 atoms): 38 to 45 s each on one H100.", "ωB97M-V single point in our DFT code, with a search for lower electronic states (188 atoms): 140 s on one H100."]}